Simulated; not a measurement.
{"formula": "AgAlTeSe", "space_group": "Cc", "property": "surface energy and band edges", "of": {"face": "(1 1 -1)", "terminations": ["Ag, with Se at 0.51 Å beneath it as cut", "Te, with Al at 0.53 Å beneath it as cut"]}, "method": {"name": "r²SCAN+rVV10 on a slab, with HSE06 for the band edges that are marked so", "program": "dft", "known_error": "In our tests on ten faces, ionisation energies were on average 0.4 eV off in HSE06 and 0.8 in r²SCAN, and up to 1.1 and 1.7 too low (MgO), and seven faces' affinities 0.3 and 0.4 eV off on average, and up to 0.9 and 1.2; the surface energy is untested."}, "notes": ["The cut breaks 7.4 Ag–Te (2.78 Å) and 2.5 Al–Se (2.41 Å) bonds per nm², for the two new faces together.", "The slab's two sides differ, so its energy and stress are their means, and any pair of numbers is in the order of the terminations.", "The slab is bare and stoichiometric. A learned potential (PET-OMat) chose its cut and starting positions, from which r²SCAN+rVV10 relaxed it, with its middle held. A reconstruction may have been missed.", "The values leave out spin–orbit coupling.", "The remaining notes are on the crystal's structure and ground state.", "r²SCAN+rVV10 puts Cu's and Ag's filled d levels too high, so such a compound's gap is typically 0.6 to 1.1 eV too narrow, and can close."], "caution": "Some of these results are doubtful; see the notes after them.", "structure": {"cell": {"a": 8.705, "b": 8.71, "c": 7.09, "beta": 126.13}, "sites": [["Ag", "4a", 0, 0.1357, 0], ["Al", "4a", 0.023, 0.3859, 0.4986], ["Te", "4a", 0.1528, 0.1362, 0.7495], ["Se", "4a", 0.1247, 0.3927, 0.2487]], "relaxed_in": "r²SCAN+rVV10", "starting_structure": "a calculated one from the Open Quantum Materials Database", "slab": {"atoms": 32, "thickness_A": 21.5, "surface_cell": {"a": 6.16, "b": 7.2, "gamma": 114.3}}}, "values": {"mean_surface_energy_J_per_m2": 0.49, "ionisation_energy_eV": [5.55, 5.68], "electron_affinity_eV": [3.88, 4.01], "ionisation_energy_hse06_eV": [5.84, 6.0], "electron_affinity_hse06_eV": [3.69, 3.85], "mean_tensile_surface_stress_averaged_over_directions_N_per_m": 0.1, "outer_atoms_move_out_from_slab_middle_A": [{"Ag": -0.99}, {"Te": -0.06}]}, "ground_state": {"method": "r²SCAN+rVV10", "program": "dft", "energy_above_hull_meV_per_atom": 25, "magnetic_order": "none"}, "notes_on_the_results": {"notes": ["Relaxing forms new Ag–Ag bonds of 2.95 Å.", "It moves Ag atoms by up to 1.2 Å, so the values are of a face that has rearranged, and may no longer end as it was cut.", "Another cut of this face gives 0.5 J/m², as the mean of its two sides."]}, "run_times": {"this_property": ["The learned potential PET-OMat, first guess at the structure, which DFT may not use (8 atoms): 10 s on 4 vCPUs (AMD EPYC).", "The learned potential PET-OMat, screening and relaxations of candidate slabs, 3 runs (at most 128 atoms): from 54 s (1 face) to 3.2 min (14 faces) on 16 vCPUs (Intel Xeon), summing to 5.0 min.", "r²SCAN+rVV10 relaxation in a fixed cell, 12 runs (9 k-points, cell with vacuum): from 21 s (24 atoms, 6 steps) to 44 s (32 atoms, 5 steps) on 16 vCPUs (AMD EPYC), summing to 6.5 min.", "r²SCAN+rVV10 single point, 11 runs: from 12 s (8 atoms, 54 k-points) to 45 s (24 atoms, 9 k-points, cell with vacuum) on 4 vCPUs (AMD EPYC), summing to 4.6 min.", "r²SCAN+rVV10 single point, 14 runs (cell with vacuum): from 16 s (24 atoms, 12 k-points) to 30 s (32 atoms, 12 k-points) on 16 vCPUs (AMD EPYC), summing to 5.0 min.", "r²SCAN+rVV10 single point with band energies, 6 runs (bands at 20 k-points, cell with vacuum): from 44 s (32 atoms, 12 k-points) to 64 s (40 atoms, 9 k-points) on 16 vCPUs (AMD EPYC), summing to 5.3 min.", "r²SCAN+rVV10 single point with band energies, 2 runs (8 atoms, bands at 1 k-point): 7 s (32 k-points) and 9 s (48 k-points) on 4 vCPUs (AMD EPYC).", "HSE06 single point with band energies (8 atoms, 48 k-points, bands at 3 k-points): 20 s on 16 vCPUs (AMD EPYC).", "HSE06 single point, 6 runs (24 atoms, 4 k-points, cell with vacuum): 28 to 34 s each on 16 vCPUs (AMD EPYC), summing to 3.1 min.", "Together these used 7.1 vCPU-hours.", "These runs were for 6 cuts of its faces together."]}}